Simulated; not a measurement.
{"fragment": "Hf(HN(CH3)2)(N(CH3)2)(NH2)", "formula": "HfC4H15N3", "face": "HfN(100)", "about": "Part of a network of reactions for the thermal atomic layer deposition of HfN on itself. The slab was cut from the crystal at rev-vdW-DF2's lattice (a = 4.529 Å), and is 6.9 Å thick, with its lowest 50% of atoms held and Hf and N outermost. In rev-vdW-DF2 it had the lowest surface energy of 6 endings with the film's own formula, of 6 low-index faces that aren't polar, each in its smallest cell. In rev-vdW-DF2's tests of this slab with Cl, CO and an adatom, a finer k-mesh than the energies' moved an energy of adsorption by up to 0.02 eV (1.1%), a wider cell (where the site was the same) by 0.01 eV (0.6%), and more held layers by 0.07 eV (3.0%), where the percentages are of those energies' mean size. Its low work function can bring the program's warning of density in the vacuum, but 7.5 Å more vacuum moved the energies of NH₃, NH₂ and Br by at most 0.001 eV (0.1% of their binding). Vibrations are taken on a rigid slab, so by the reduced mass the stretch of a bond to one of its N, other than H's, can be a quarter or more too low.", "method": "Plane-wave PAW DFT. rev-vdW-DF2 made the structures and vibrations, from starts that learned potentials proposed, and r²SCAN+rVV10, optB88-vdW and RPBE are single points on those structures. optB88-vdW is close kin to rev-vdW-DF2, so their agreement shows little, and RPBE has no dispersion, so it binds large fragments too weakly. A star marks what is adsorbed. Each fragment is alone in its cell on a clean face, where a film that grows is crowded and rough. Energies are electronic, with no zero-point energy unless they say so. The slab is Hf40N40, with its lowest 40 atoms held, in a cell of 1.03 nm² by 27.5 Å, with a dipole correction. Its k-mesh is 2×2 shifted for structures and 3×3 for energies, which are extrapolated from a Gaussian smearing of 0.2 eV. Each energy had a search for lower electronic states. rev-vdW-DF2's also tested for a magnet, and the other methods have spin only where it found one. Free molecules and solids were relaxed in rev-vdW-DF2 too, in cells and meshes of their own, and each method has one cutoff for them and the slab. Atoms count as bonded within 1.22 times the sum of their covalent radii plus 0.1 Å, and hollows of different stacking aren't told apart. Wavenumbers are with the slab held still, so by the reduced mass the stretch of a bond to one of its atoms is too low, by up to about half where that atom is much the lighter.", "search": "The learned potential PET-MAD relaxed 112 starts, which were made by docking it at random sites. It then tried 96 changes to the lowest. Another learned potential relaxed 144 more starts. DFT relaxed 3 of the proposed structures.", "known_errors": ["Against 9 binding energies of H, O and small molecules on Ru, Rh and Ir, derived from measurements, the mean absolute error was 0.33 eV (29% of the mean size) in rev-vdW-DF2, 0.49 (43%) in r²SCAN+rVV10, 0.33 (29%) in optB88-vdW and 0.29 (25%) in RPBE. In rev-vdW-DF2, all of them were too strong. RPBE's error is mostly that of NH₃ and two alkanes, which it binds too weakly or not at all. In rev-vdW-DF2, 7 differences between them of over 0.2 eV (0.61 on average) were 25% off, and 100% had the right sign. So rev-vdW-DF2 missed our pass mark (0.2 eV and 25%, with differences under 50% off and 85% right in sign). Trends between faces are barely tested. No measured case had a halogen, a precursor or a large ligand, or was on Mo or a compound.", "In all 26 whole reactions that were checked against tabulated enthalpies (of metal halides, carbonyls and RuO₄), all four methods put the way from the gaseous precursor to the film too far uphill, by a mean 1.6 to 1.9 eV a molecule (47% to 57% of the mean size). Their spread doesn't show this error, and how it's shared among the steps is unknown.", "A random 75 early fragments were searched again, about three times as hard and from another seed. In rev-vdW-DF2 that found a state over 0.1 eV lower (3% of a mean formation energy) in 6 of them, by at most 0.8 eV. The larger ones among them had had about 50 to 65 starts on PET-MAD, where later ones have 112."], "formation_energy_eV": {"reaction": "Hf(solid) + 4 CH4(g) + 3 NH3(g) → Hf(HN(CH3)2)(N(CH3)2)(NH2)* + 5 H2(g)", "rev-vdW-DF2": 0.25, "r²SCAN+rVV10": 0.19, "optB88-vdW": -0.15, "RPBE": 2.95, "range": "3.10 eV, 350% of their mean size (0.40 eV without RPBE)", "signs": "differ"}, "in_rev-vdW-DF2": {"bonded": "Hf to 4 Hf and 1 N; N to 1 Hf (×2)", "bonds_to_the_slab_Å": {"Hf1–N(s)": [2.12], "Hf1–Hf(s)": [3.1, 3.14, 3.14, 3.14], "N16–Hf(s)": [2.35], "N21–Hf(s)": [2.31]}, "own_bonds_Å": {"Hf1–N6": 2.43, "C2–N6": 1.48, "N6–C8": 1.48, "Hf1–N16": 2.26, "C12–N16": 1.46, "N16–C17": 1.46, "Hf1–N21": 2.2}, "bader_charge_e": -0.22, "bader_charges_e": {"Hf1": 1.26, "C2": 0.3, "N6": -1.02, "C8": 0.3, "C12": 0.3, "N16": -1.21, "C17": 0.3, "N21": -1.33}, "work_function_eV": {"clean": 2.87, "with_it": 1.87}, "d_band_centre_of_the_bonded_atoms_when_clean_eV": 1.44, "largest_move_of_a_slab_atom_Å": 0.13, "wavenumbers_cm-1": "49 56 67 77 89 97 113 128 136 141 167 181 212 225 226 245 283 289 335 357 392 408 410 444 474 609 624 867 894 950 997 1025 1054 1062 1104 1105 1111 1185 1192 1229 1362 1386 1387 1402 1404 1413 1417 1430 1440 1443 1449 1450 1453 1456 2768 2783 2798 2803 2904 2906 2977 2983 2990 2992 3025 3027 3293 3344 3372", "poses_and_their_eV_above_it_on_the_structures_mesh": [["Hf to 4 Hf and 1 N; N to 1 Hf (×2)", 0.0], ["Hf to 4 Hf and 1 N; N to 1 Hf (×2)", 0.07]], "structure_Å": "Hf1 0.00 0.00 2.09; C2 -0.11 -1.31 5.12; H3 -0.27 -1.27 6.21; H4 -0.90 -1.91 4.65; H5 0.85 -1.80 4.92; N6 -0.10 0.04 4.52; H7 -1.01 0.47 4.69; C8 0.94 0.90 5.12; H9 1.93 0.46 4.92; H10 0.81 0.99 6.21; H11 0.91 1.89 4.65; C12 -2.04 2.34 2.91; H13 -1.99 2.30 4.03; H14 -1.19 2.94 2.55; H15 -2.99 2.88 2.67; N16 -2.01 1.00 2.32; C17 -3.10 0.22 2.91; H18 -3.05 0.20 4.02; H19 -4.10 0.65 2.66; H20 -3.06 -0.82 2.54; N21 1.96 -0.97 2.28; H22 2.75 -0.44 2.67; H23 2.02 -1.93 2.67; Hf(s) 1.07 2.06 -0.03; Hf(s) 2.09 -1.04 -0.02; Hf(s) -2.03 1.02 -0.03; Hf(s) -1.01 -2.09 -0.03; N(s) 0.03 -0.01 -0.03"}, "run_times": ["a search for a fragment's poses with the learned potential PET-MAD (103 atoms): 551 s on 16 vCPUs (Intel Xeon).", "relaxations with a learned potential, and not DFT (103 atoms): 35 s on one shared H100.", "rev-vdW-DF2 relaxation of a slab, 4 runs (80 to 103 atoms): 41 to 968 s each on 16 vCPUs (AMD EPYC, Intel Xeon).", "rev-vdW-DF2 single point on a slab, with a search for lower electronic states, 3 runs (80 to 103 atoms): 36 to 1,322 s each on 16 vCPUs (AMD EPYC, Intel Xeon).", "r²SCAN+rVV10 single point on a slab, with a search for lower electronic states, 2 runs (80 to 103 atoms): 328 to 457 s each on 16 vCPUs (Intel Xeon).", "optB88-vdW single point on a slab, with a search for lower electronic states, 2 runs (80 to 103 atoms): 99 to 272 s each on 16 vCPUs (Intel Xeon).", "RPBE single point on a slab, with a search for lower electronic states, 2 runs (80 to 103 atoms): 116 to 227 s each on 16 vCPUs (Intel Xeon).", "rev-vdW-DF2 force constants of an adsorbate by finite differences in the DFT code, 4 runs (103 atoms): 822 to 2,232 s each on 16 vCPUs (AMD EPYC, Intel Xeon)."]}